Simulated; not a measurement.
{"formula": "Ca2InRuO6", "space_group": "P2_1/c", "property": "lattice thermal conductivity", "of": {"temperature_K": 300}, "method": {"name": "the phonons' Boltzmann equation with three-phonon, four-phonon and isotope scattering but none by spins, and wave-like tunnelling between branches, on forces from r²SCAN", "program": "The DFT code, phono3py 4.13 and FourPhonon 1.3, with our own scripts for the force constants", "known_error": "In our test of r²SCAN near 300 K on 44 crystals that are bonded in three dimensions, it lay typically 13% above single crystals' measured values and 50% above polycrystals', and one in ten was off by a factor of 2. None of those was a metal or a magnet, or held hydrogen."}, "notes": ["The crystal is taken as perfectly ordered, and any mixing of its elements on one kind of site, as in a solid solution, would usually lower the conductivity, and greatly if their masses differ widely.", "The conductivity is a mean over directions, for the perfect lattice as it is at 0 K, whether or not that survives to this temperature.", "The force constants were fitted to the forces in 36 randomly displaced supercells, with Born charges found by perturbation theory with PBEsol+U, on the crystal as relaxed in that, with a U of 3.5 eV on Ru.", "The strongest bonds set the cubic forces' share, which says little of a loosely held atom.", "The carriers' medians are weighted by the heat that each mode carries, and that of the free path needn't be the product of the other two. These medians follow whichever modes still carry the heat, so more scattering can raise them.", "Branches are counted from the lowest at each wavevector.", "The phonons' mesh has 315 wavevectors, and a listed mode's share of the heat is that of all its equivalent wavevectors together. The modes nearest Γ also stand for the longer waves that the mesh misses, so their shares, and those of the lowest frequencies, depend on the mesh.", "Tunnelling between branches is in the conductivity, and is left out of the shares of the heat and of the medians.", "An element's sites are numbered in the order in which the structure lists them.", "The heat capacity and the diffusivity too are the vibrations' alone.", "Wavevectors q are in the reciprocal axes of the conventional cell.", "The remaining notes are on the crystal's structure and ground state.", "r²SCAN can choose the wrong magnetic order, or give one to a crystal that really has none."], "caution": "The crystal's structure or ground state is in some doubt; see the notes after the results.", "values": {"conductivity_W_per_m_K": 4.9, "conductivity_by_axis_W_per_m_K": {"a": 4.8, "b": 4.8, "c": 4.8}, "principal_conductivities_W_per_m_K": [4.6, 4.8, 5.3], "isotopically_pure_conductivity_W_per_m_K": 5.0, "conductivity_in_100_nm_grains_W_per_m_K": 3.5, "conductivity_by_axis_within_one_100_nm_grain_W_per_m_K": {"a": 3.4, "b": 3.5, "c": 3.4}, "frequency_below_which_heat_is_carried_in_100_nm_grains_cm-1": {"50%": 83, "90%": 231}, "percent_of_heat_by_the_lowest_three_branches_in_100_nm_grains": 64, "lattice_thermal_diffusivity_mm2_per_s": 1.8, "isochoric_heat_capacity_MJ_per_m3_K": 2.71, "heat_carriers": {"median_free_path_nm": 35, "median_speed_km_per_s": 3.4, "median_lifetime_ps": 8.4, "percent_of_heat_capacity_that_carries_half_the_heat": 0.49}, "frequency_below_which_heat_is_carried_cm-1": {"50%": 67, "90%": 189}, "percent_of_heat_by_frequency_cm-1": {"0 to 50": 24, "50 to 100": 50, "100 to 150": 11, "150 to 200": 6, "200 to 250": 3, "250 to 300": 2, "over 300": 4}, "percent_of_heat_by_branch": {"1": 25, "2": 21, "3": 27, "4": 4, "5": 2, "6": 2, "7 to 60": 18}, "modes_that_carry_the_most_heat": [{"branch": 3, "at": "q = (1/9, 0, 0)", "equivalent_wavevectors": 2, "frequency_cm-1": 54, "speed_km_per_s": 6.4, "lifetime_ps": 25, "percent_of_heat": 4.3}, {"branch": 3, "at": "q = (0, 1/7, 0)", "equivalent_wavevectors": 2, "frequency_cm-1": 60, "speed_km_per_s": 7.0, "lifetime_ps": 16, "percent_of_heat": 3.9}, {"branch": 3, "at": "q = (1/9, 0, −1/5)", "equivalent_wavevectors": 2, "frequency_cm-1": 52, "speed_km_per_s": 6.5, "lifetime_ps": 19, "percent_of_heat": 3.3}, {"branch": 3, "at": "q = (0, 0, 1/5)", "equivalent_wavevectors": 2, "frequency_cm-1": 60, "speed_km_per_s": 6.9, "lifetime_ps": 15, "percent_of_heat": 3.1}, {"branch": 3, "at": "q = (0, 1/7, 1/5)", "equivalent_wavevectors": 4, "frequency_cm-1": 84, "speed_km_per_s": 6.5, "lifetime_ps": 9.1, "percent_of_heat": 2.9}, {"branch": 3, "at": "q = (1/9, 1/7, −1/5)", "equivalent_wavevectors": 4, "frequency_cm-1": 79, "speed_km_per_s": 6.4, "lifetime_ps": 8.6, "percent_of_heat": 2.7}, {"branch": 1, "at": "q = (1/9, 0, −1/5)", "equivalent_wavevectors": 2, "frequency_cm-1": 29, "speed_km_per_s": 3.6, "lifetime_ps": 46, "percent_of_heat": 2.5}, {"branch": 3, "at": "q = (1/9, 1/7, 0)", "equivalent_wavevectors": 4, "frequency_cm-1": 83, "speed_km_per_s": 6.7, "lifetime_ps": 7.1, "percent_of_heat": 2.4}], "heat_capacity_weighted_anharmonic_linewidth_percent_of_frequency": 2.3, "cubic_forces_at_classical_thermal_displacements_percent_of_harmonic": 16, "four_phonon_percent_of_heat_carrying_phonons_scattering": 10, "tunnelling_percent_of_conductivity": 11}, "structure": {"cell": {"a": 5.462, "b": 5.677, "c": 9.534, "beta": 124.8}, "sites": [["Ca", "4e", 0.2644, 0.0587, 0.7486], ["In", "2a", 0, 0, 0], ["Ru", "2d", 0.5, 0, 0.5], ["O", "4e", 0.1575, 0.039, 0.2628], ["O", "4e", 0.2611, 0.6884, 0.0516], ["O", "4e", 0.3756, 0.2138, 0.0585]], "relaxed_in": "r²SCAN", "starting_structure": "a calculated one from the Alexandria database"}, "ground_state": {"method": "r²SCAN", "program": "dft", "energy_above_hull_meV_per_atom": 0, "magnetic_order": "antiferromagnetic"}, "notes_on_the_results": {"notes": ["The direction of the lowest principal value lies 27° from a.", "The forces are those of the antiferromagnetic state that was calculated, at 0 K. Its spins then have less symmetry than the crystal, so the fit averages the force constants over their domains, and misses the harmonic forces by 0.2%. Heat that the spins carry is left out, and so is their scattering of phonons. That scattering would lower the lattice's part, above all where the spins are disordered. In our test at 300 K, MnF₂, MnO and MnTe, and NiO and Fe₂O₃ with a U, came out at 0.7 to 1.4 times their measured conductivities, but Cr₂O₃ at 3.4 times.", "The conductivity would be 11% higher without four-phonon scattering, and unchanged in the relaxation-time approximation.", "Our own correction for the longest sound waves, which phono3py's mesh samples poorly, gives 17% of the conductivity.", "The grains' walls are taken to scatter every phonon. The conductivity in grains includes 0.53 W/(m K) of tunnelling, which was calculated again with the walls' scattering added to the modes' widths. The values by axis within one grain include tunnelling.", "Tunnelling isn't calculated again for the mean values without four-phonon scattering and with one isotope of each element, but is held at 0.53 W/(m K).", "By the fitted force constants, the lowest optical mode at Γ is 100 cm⁻¹, with 32% of its kinetic energy on In, 25% on O (13% on O2 and 11% on O3), 25% on Ru and 17% on Ca; and the lowest mode of the waves that double the cell, at q = (0, 0, 1/2), is 69 cm⁻¹, moving the atoms mostly along a, with 34% of its kinetic energy on In, 24% on O, 23% on Ru and 19% on Ca. A mode can be low because its atoms are heavy, so these shares needn't show which atom is held most loosely.", "A separate calculation of its harmonic spectrum, by frozen waves, found no imaginary mode at its own wavevectors.", "The remaining notes are on the crystal's structure and ground state.", "Without a U, the gap in r²SCAN of a compound with moments on an open d shell can be several times too narrow.", "The ground state leaves out spin–orbit coupling, which is strong on Ru, and can change or remove the moments, and with them the order and any gap."]}, "run_times": {"this_property": ["Drawing of randomly displaced supercells: 3 s on 4 vCPUs (AMD EPYC).", "r²SCAN single point, 40 runs (spin-polarised): from 45 s (120 atoms, 6 k-points) to 6.2 min (200 atoms, 12 k-points) on 16 vCPUs (AMD EPYC), summing to 61 min.", "PBEsol+U single point, 2 runs (40 atoms, spin-polarised): 11 s (24 k-points) and 35 s (90 k-points) on 16 vCPUs (AMD EPYC).", "PBEsol+U relaxation (40 atoms, 24 k-points, spin-polarised, 5 steps): 23 s on 16 vCPUs (AMD EPYC).", "PBEsol+U single point with band energies, 2 runs (40 atoms, 90 k-points, spin-polarised): 64 s (bands at 33 k-points) and 91 s (bands at 93 k-points) on 16 vCPUs (AMD EPYC).", "PBEsol+U DFPT permittivity and Born charges with their ground state (40 atoms, 48 k-points, further k-points of its own for the field's response, spin-polarised): 3.2 min on 16 vCPUs (AMD EPYC).", "phono3py and FourPhonon, phonon Boltzmann transport with three-phonon scattering and randomly sampled four-phonon processes, after a fit of force constants to given forces (20 atoms, 315 three-phonon q-points): 5.4 min on 16 vCPUs (AMD EPYC).", "Together these used 20 vCPU-hours."]}}